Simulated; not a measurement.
{"formula": "Ca5(HAsO4)2(AsO4)2·4H2O", "space_group": "C2/c", "property": "orbital make-up of the electronic states", "method": {"name": "r²SCAN, with Löwdin's projections of the states", "program": "our DFT code", "known_error": "In our tests on 61 crystals, our DFT code and VASP agreed within 0.05 eV on a centre and 1 point on a share nine times in ten, but another choice of orbitals often changes a share by 10 to 60% of itself, and typically moves a centre by 0.1 eV, or by 0.3 for an early metal's d and 0.7 for a metal's p."}, "notes": ["Our DFT code projects the states on free atoms' orbitals, made orthogonal by Löwdin's method, and our own script averages over energy, so counts and shares are approximate.", "A shell's centre is the mean energy of the middle 80% of its filled states, over all its element's atoms, and its marks are the means around their 10% and 90% points. Its count includes its share of the bonds, so a formally empty shell has one too.", "What a shell has below the lowest energy that is counted, as in the 2s bands of N, O and F, is left out, so its count can be short.", "Energies are from the valence-band top, and states are counted down to −12 eV, or −17 for As 4s. A shell may have gaps between its marks, so its centre is a mean and needn't be a level. Weight in a distant band can pull a mark far out, and the centre too.", "The shares of the highest filled and the lowest empty state are means over any states that are degenerate with them. Those within 0.3 eV can differ, since a flatter band nearby can outweigh that state.", "The empty d shell of Ca is projected on for the shares, and not for the counts.", "The d shell of Ca is wide enough to take in part of the neighbours' states, so its weight in the filled states can be too high.", "The remaining notes are on the crystal's structure and ground state.", "The gap in r²SCAN is typically 20 to 30% too narrow, by our tests."], "caution": "Some of these results are doubtful; see the notes after them.", "values": {"filled_shells": {"H 1s": {"electrons_per_atom": 0.4, "centre_eV": -6.79, "lower_mark_eV": -8.0, "upper_mark_eV": -3.7}, "As 4s": {"electrons_per_atom": 0.5, "centre_eV": -7.87, "lower_mark_eV": -8.5, "upper_mark_eV": -6.7}, "As 4p": {"electrons_per_atom": 1.2, "centre_eV": -4.03, "lower_mark_eV": -5.4, "upper_mark_eV": -2.7}, "O 2p": {"electrons_per_atom": 5.1, "centre_eV": -2.17, "lower_mark_eV": -6.0, "upper_mark_eV": -0.4}}, "shares_within_0.3_eV_of_the_valence_band_top_percent": {"O 2p": 97, "Ca 3d": 2, "the rest": 1}, "shares_within_0.3_eV_of_the_conduction_band_bottom_percent": {"As 4s": 14, "O 2p": 14, "H 1s": 9, "As 4p": 1, "Ca 3d": 1, "the rest": 61}, "shares_of_the_highest_filled_state_percent": {"O 2p": 98, "Ca 3d": 1, "the rest": 1}, "shares_of_the_lowest_empty_state_percent": {"As 4s": 13, "O 2p": 12, "H 1s": 9, "As 4p": 1, "the rest": 65}}, "structure": {"cell": {"a": 18.682, "b": 9.743, "c": 10.197, "beta": 96.46}, "sites": [["Ca", "4e", 0, 0.1057, 0.25], ["Ca", "8f", 0.1748, 0.0317, 0.8607], ["Ca", "8f", 0.1819, 0.4177, 0.8154], ["H", "8f", 0.017, 0.292, 0.01], ["H", "8f", 0.0291, 0.4728, 0.8546], ["H", "8f", 0.0616, 0.4055, 0.2723], ["H", "8f", 0.2069, 0.3613, 0.5221], ["H", "8f", 0.2345, 0.1563, 0.5783], ["As", "8f", 0.0849, 0.1839, 0.5851], ["As", "8f", 0.1579, 0.2633, 0.1237], ["O", "8f", 0.0157, 0.3039, 0.5742], ["O", "8f", 0.0724, 0.4797, 0.3369], ["O", "8f", 0.0702, 0.2746, 0.1531], ["O", "8f", 0.0747, 0.0707, 0.7041], ["O", "8f", 0.0856, 0.1088, 0.4373], ["O", "8f", 0.1624, 0.2685, 0.6326], ["O", "8f", 0.1613, 0.2426, 0.9597], ["O", "8f", 0.1987, 0.1273, 0.2025], ["O", "8f", 0.2038, 0.4068, 0.1731], ["O", "8f", 0.241, 0.4116, 0.4718]], "relaxed_in": "r²SCAN", "starting_structure": "a measured one from the Crystallography Open Database"}, "ground_state": {"method": "r²SCAN", "program": "our DFT code", "energy_above_hull_meV_per_atom": 0, "magnetic_order": "none"}, "notes_on_the_results": {"notes": ["The rest of the states lies in shells that aren't named, such as most elements' outer s, or in no orbital, as between the atoms. At the conduction-band bottom it is so large that the named shells are a poor description. Most metals' empty p shells aren't projected on, so their neighbours' counts and shares take in part of that weight."]}, "run_times": {"this_property": ["Our DFT code, r²SCAN single point with density of states, 2 runs (78 atoms, 3×3×3 k-mesh, 294-point k-mesh for the density of states): 4.7 to 5.8 min each on 16 vCPUs (AMD EPYC).", "Of these, the runs added for the analysis of the shells (methods run: r²SCAN) used 74 vCPU-minutes.", "Of these, the runs added for the analysis of the band edges (methods run: r²SCAN) used 94 vCPU-minutes.", "A calculation may also rest on runs that weren't added for it."]}}